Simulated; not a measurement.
{"formula": "Sr2ZnSn3", "space_group": "P6_3/mmc", "property": "electron–phonon coupling and superconductivity", "method": {"name": "Harmonic phonons and their coupling to the electrons by linear response in PBEsol, with spin–orbit coupling, and then the isotropic Eliashberg equations, with an assumed μ* of 0.13, the conventional value (arXiv:cond-mat/9604124), which we take at the phonons' root mean square energy", "program": "dft", "known_error": "In our tests on 11 heavy superconductors it gave 0.4 to 3.4 times the measured transition temperatures, and typically 0.8 times."}, "notes": ["The mesh of phonons stands for a supercell 14 Å wide. The electrons' smearing of 0.4 eV, with which the phonons were calculated, can hide a weak charge-density wave. For the sums over the Fermi surface, the phonons and their coupling were interpolated onto a much denser mesh.", "A transition temperature of zero means that none was found down to 0.1 K.", "It's in PBEsol since we don't run r²SCAN's linear response with spin–orbit coupling."], "caution": "Some of these results are doubtful; see the notes after them.", "values": {"electron_phonon_coupling_lambda": 0.17, "lambda_by_the_element_that_moves": {"Sr": 0.05, "Zn": 0.02, "Sn": 0.1}, "three_lowest_branches_share_of_lambda_percent": 28, "most_strongly_coupled_share_of_the_zone_that_gives_half_of_lambda_percent": 15, "superconducting_temperature_K": 0.0, "superconducting_temperature_at_other_mu_star_K": {"0.10": 0, "0.16": 0}, "superconducting_temperature_anisotropic_K": 0.0, "sommerfeld_coefficient_with_phonon_enhancement_mJ_per_K2_per_mol_of_formula_units": 2.3, "states_of_both_spins_at_fermi_level_per_eV_per_atom": 0.14, "plasma_energy_eV": 1.5, "root_mean_square_fermi_speed_1e6_m_per_s": 0.43, "coupling_weighted_logarithmic_mean_phonon_energy_meV": 8.6, "coupling_weighted_root_mean_square_phonon_energy_meV": 11, "lambda_times_mean_square_phonon_energy_meV2": 22, "phonon_energy_below_which_half_of_lambda_lies_meV": 8.5, "highest_phonon_energy_meV": 24}, "structure": {"cell": {"a": 4.614, "c": 19.818}, "sites": [["Sr", "4e", 0, 0, 0.1352], ["Zn", "2c", "1/3", "2/3", 0.25], ["Sn", "2d", "1/3", "2/3", 0.75], ["Sn", "4f", "1/3", "2/3", 0.0303]], "relaxed_in": "r²SCAN", "starting_structure": "a calculated one, made by putting other elements into a structure from the Materials Project or the Crystallography Open Database and relaxing it with the learned potential PET-OMat"}, "ground_state": {"method": "r²SCAN", "program": "dft", "energy_above_hull_meV_per_atom": 0, "magnetic_order": "none"}, "notes_on_the_results": {"notes": ["The values aren't for the structure given, but for the one to which it relaxes again in PBEsol without spin–orbit coupling, where its volume is 3.9% smaller and its cell's proportions change by 3%.", "With an eighth of the points on the mesh for the Fermi surface, λ comes out 3% lower. The full mesh's density of states is within 3% of the converged one. The phonons' own mesh wasn't refined. The phonons were calculated directly at none of the wavevectors that would double the primitive cell, so an instability there could be missed."]}, "run_times": {"this_property": ["PBEsol single point, 2 runs (12 atoms): 7 s (50 k-points) and 16 s (363 k-points) on 4 vCPUs (Intel Xeon).", "PBEsol relaxation (12 atoms, 128 k-points, 5 steps): 20 s on 4 vCPUs (Intel Xeon).", "PBEsol+SOC DFPT electron–phonon coupling with its ground state, Boltzmann resistivity and Eliashberg equations (12 atoms, 72 k-points, 9-point q-mesh, 1,944-point fine k- and q-mesh): 96 min on 60 vCPUs (Intel Xeon).", "Together these used 96 vCPU-hours."]}}